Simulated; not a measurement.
{"material": "amorphous SiO₂/largely crystalline HfO₂ with an oxide layer of 75% Sm and 25% Ti", "family": "dipole layers between amorphous silica and largely crystalline hafnia", "design": {"dopant": "Ti", "codopant": "Sm", "share": 75}, "added_cations_1e14_per_cm2": {"Sm": 5.44, "Ti": 1.81}, "method": "Learned potentials made this structure. NEP89 quenched the two films, and PET-MAD relaxed them, and then, with every mass set to 25 u, melted the middle of the stack at 5000 K, held it at 3200 K for 4.5 ps, cooled it to 1400 K in 9 ps and then to 100 K, and relaxed it. r²SCAN in our DFT code at 500 eV (PAW, Γ point, dipole correction) then relaxed it for up to 12 steps, towards 0.12 eV/Å. Atoms tagged 0 stayed where the potentials put them, and those tagged 2 moved as one body. The undoped stacks' and crystalline oxides' values were calculated beforehand in our DFT code, with the same PAW files. A threshold shift is the vacuum step of a blank, which is the same stack with a layer of HfO₂, less this stack's. The learned potential is poor for open 4f shells, so it melted Y in place of Sm, and only the DFT relaxation tells the two apart. There Sm is trivalent, with its 4f electrons held in the core, so their levels are left out of the gap.", "check_against_measurements": "This method missed its check: for six elements, differences between mean shifts were 0.32 V off, where 0.25 was allowed and predicting no change gives 0.44. That supports a large change's direction, and not its size. The other quantities are unchecked. No measured shift was compared for Sm. Measured with Ti alone, in other stacks: about +0.25 V for 1 nm of its oxide (Maeng et al., Applied Physics Letters 96, 082905, 2010).", "limits": "There is no silicon channel, gate metal or fixed charge, and the layer was put at the interface by hand. The potentials have no explicit long-range electrostatics. PET-MAD's energies favour large dipoles more than r²SCAN's do, so it probably exaggerates differences between layers. The slab's free faces can set its gap. The melt's height is fixed by an assumed volume for each oxide, which the added thickness mostly repeats.", "note": "This is one small glass. Its step scatters from glass to glass by 0.6 to 1.2 V, depending on the layer, so only the mean of many is a prediction. A state's shares are as our DFT code divides it among the atoms, and another division would give other shares.", "caution": "Some of these results are doubtful; see the notes after them.", "zero_of_the_shifts": "The blank only adds HfO₂ to HfO₂, which should shift nothing, yet its vacuum step lies 0.26 ± 0.05 V from that of the stack with no layer, for an unknown cause. So the zero of these shifts is unsure by about that much, and those from the blank were mostly more negative than the measured ones.", "threshold_shift_of_all_cells_V": {"mean": -0.375, "standard_error": 0.073, "cells": 128, "mean_from_the_stack_with_no_layer": -0.11}, "r2SCAN": {"vacuum_step_hafnia_less_silica_eV": -0.906, "slab_gap_eV": 3.464, "highest_filled_state_shares": {"O": 0.95, "Si": 0.0, "Hf": 0.03, "Ti": 0.0, "Sm": 0.01}, "lowest_empty_state_shares": {"O": 0.23, "Si": 0.02, "Hf": 0.02, "Ti": 0.7, "Sm": 0.04}, "threshold_shift_V": -0.796, "largest_force_left_eV_per_angstrom": 0.111, "dopants": {"Sm": {"effective_coordination_number": 5.58, "oxygen_bond_angstrom": 2.329, "share_of_its_oxygens_on_Si": 0.41, "share_of_its_oxygens_on_Hf": 0.62}, "Ti": {"effective_coordination_number": 4.32, "oxygen_bond_angstrom": 1.875, "share_of_its_oxygens_on_Si": 0.3, "share_of_its_oxygens_on_Hf": 0.5}}, "Si_O_Si_bridges": 42, "oxygens_on_one_Si": 12, "O_O_bonds": 0}, "structure_from_the_learned_potentials": {"cell_angstrom": [10.5, 10.5, 29.0], "elements": "O O O O O Si Si Si Si O Si Si O O O O O O O O Si Si O O Si Si O O O O Si O O Si Si O O Si O O Si Si Si Si O Si O O O O O O Si Si O O O Si O O O O O Si O O O O O Si O O Hf O Hf Hf Hf Hf O O O O O O O O O O O Hf O O O O O O O O O O O O O O Hf Hf Hf O O O O O Hf Hf Hf O O O O O Hf Hf Hf Hf Hf Hf O Hf O Hf Hf O O O O O Hf Hf O O Hf O O O O O O O O O O O O O Ti Sm Sm Sm Sm Sm Sm Ti O O O", "tags": "011010011110010011100101011000111100001111111011100001110000000000111001221111211121211221222121121212211212212121211212122122221122111121222112111111111111111111111", "positions_angstrom": [[1.5, 6.109, 8.501], [10.467, 1.948, 11.603], [1.156, 10.226, 11.172], [9.453, 1.032, 5.174], [2.091, 7.796, 11.608], [4.208, 8.184, 6.18], [9.647, 2.476, 5.969], [7.502, 6.238, 14.424], [0.843, 8.657, 11.148], [3.94, 9.372, 10.605], [7.486, 4.175, 9.493], [3.072, 6.487, 8.368], [7.533, 4.379, 7.871], [8.924, 5.608, 11.985], [8.498, 3.562, 5.556], [2.8, 2.696, 7.494], [1.836, 1.544, 9.555], [0.792, 4.635, 11.28], [4.464, 7.348, 12.366], [9.347, 2.106, 7.532], [7.524, 4.675, 6.284], [9.812, 4.975, 10.792], [7.769, 8.031, 7.613], [2.655, 3.147, 12.36], [6.704, 9.218, 7.643], [0.219, 7.006, 8.807], [6.941, 5.491, 10.297], [3.265, 4.152, 5.409], [8.193, 6.123, 5.9], [9.105, 8.671, 5.373], [1.382, 4.068, 12.71], [4.562, 4.13, 14.008], [9.537, 0.522, 9.664], [6.41, 1.987, 11.307], [9.963, 10.041, 5.686], [0.976, 9.902, 5.166], [5.645, 8.907, 6.458], [2.952, 1.328, 8.358], [6.171, 0.433, 10.727], [0.112, 3.436, 13.571], [7.487, 6.362, 11.59], [3.643, 7.805, 11.108], [0.58, 1.048, 10.468], [4.007, 2.843, 13.245], [9.727, 6.146, 9.684], [2.338, 2.895, 5.937], [5.112, 2.362, 12.131], [3.698, 6.785, 9.834], [6.71, 6.077, 12.996], [3.351, 7.867, 7.533], [0.69, 3.065, 5.805], [9.98, 10.101, 7.308], [4.397, 5.188, 6.047], [5.033, 10.196, 9.773], [5.916, 9.09, 9.024], [7.515, 7.934, 11.298], [5.934, 4.643, 5.844], [2.359, 10.478, 5.782], [3.961, 5.355, 7.616], [3.424, 9.337, 5.36], [2.252, 0.192, 7.414], [2.692, 1.472, 5.187], [4.458, 0.77, 8.622], [8.807, 7.499, 6.506], [10.143, 7.243, 7.369], [4.354, 6.725, 5.432], [0.502, 8.382, 9.58], [8.978, 3.795, 10.048], [6.584, 2.898, 9.968], [9.003, 0.622, 8.089], [7.481, 0.161, 7.66], [1.862, 5.291, 13.685], [3.906, 5.036, 23.405], [5.056, 3.286, 23.83], [7.575, 8.55, 19.503], [2.803, 1.239, 15.966], [10.187, 8.847, 14.275], [0.948, 8.471, 19.59], [10.306, 3.295, 23.834], [4.451, 5.512, 18.596], [6.667, 4.827, 17.698], [9.539, 7.836, 19.39], [2.614, 3.293, 23.78], [3.831, 2.725, 16.88], [5.376, 5.037, 22.016], [1.308, 3.322, 20.156], [1.308, 7.884, 14.901], [5.375, 8.538, 22.013], [10.302, 10.294, 23.828], [2.39, 8.534, 16.534], [7.86, 10.293, 23.779], [7.902, 8.542, 21.822], [5.377, 1.54, 22.011], [7.626, 7.314, 17.765], [2.611, 10.29, 23.776], [9.448, 0.018, 13.264], [1.774, 4.889, 18.013], [2.655, 1.545, 21.821], [8.491, 10.032, 18.478], [2.653, 8.544, 21.816], [6.656, 3.385, 20.089], [5.053, 10.289, 23.826], [5.05, 6.787, 23.828], [3.596, 1.624, 14.221], [0.264, 3.627, 18.24], [1.241, 10.295, 22.303], [2.438, 1.604, 19.638], [7.904, 5.041, 21.824], [10.302, 6.791, 23.83], [9.193, 2.19, 18.144], [7.859, 6.795, 23.779], [1.114, 0.09, 15.449], [6.494, 3.289, 22.304], [5.593, 6.723, 17.33], [1.244, 3.295, 22.305], [10.211, 6.567, 16.773], [8.186, 4.859, 14.902], [7.906, 1.544, 21.823], [9.394, 4.76, 19.12], [7.863, 3.292, 23.781], [2.755, 5.056, 19.634], [3.903, 8.538, 23.402], [9.154, 8.542, 23.407], [7.598, 5.083, 19.608], [6.49, 6.789, 22.304], [9.157, 5.041, 23.408], [2.609, 6.794, 23.772], [3.909, 1.539, 23.404], [1.524, 6.667, 20.251], [5.097, 3.408, 18.163], [6.492, 10.29, 22.304], [0.125, 8.544, 22.017], [3.79, 3.188, 19.687], [3.598, 10.047, 16.44], [8.832, 7.219, 14.291], [5.555, 8.41, 18.487], [9.157, 1.544, 23.408], [4.336, 9.14, 19.817], [0.127, 1.548, 22.017], [2.654, 5.039, 21.819], [1.239, 6.793, 22.301], [9.164, 9.192, 15.944], [1.434, 1.687, 17.845], [0.125, 5.043, 22.015], [3.824, 7.106, 16.246], [10.237, 3.823, 16.365], [6.708, 6.778, 20.242], [10.102, 8.398, 12.132], [0.627, 8.98, 17.666], [6.508, 2.112, 17.632], [7.756, 1.761, 12.194], [4.004, 0.438, 19.348], [6.393, 10.093, 20.241], [8.896, 1.786, 15.045], [9.375, 1.881, 13.293], [7.575, 1.37, 19.356], [4.07, 6.171, 14.102], [10.026, 0.508, 16.929], [8.06, 3.282, 16.408], [8.347, 9.838, 11.47], [10.438, 5.424, 14.935], [9.374, 7.92, 17.356], [1.319, 10.359, 20.21], [6.227, 6.626, 15.374], [2.855, 8.36, 18.707]]}, "structure_after_r2SCAN": {"cell_angstrom": [10.5, 10.5, 29.0], "elements": "O O O O O Si Si Si Si O Si Si O O O O O O O O Si Si O O Si Si O O O O Si O O Si Si O O Si O O Si Si Si Si O Si O O O O O O Si Si O O O Si O O O O O Si O O O O O Si O O Hf O Hf Hf Hf Hf O O O O O O O O O O O Hf O O O O O O O O O O O O O O Hf Hf Hf O O O O O Hf Hf Hf O O O O O Hf Hf Hf Hf Hf Hf O Hf O Hf Hf O O O O O Hf Hf O O Hf O O O O O O O O O O O O O Ti Sm Sm Sm Sm Sm Sm Ti O O O", "tags": "011010011110010011100101011000111100001111111011100001110000000000111001221111211121211221222121121212211212212121211212122122221122111121222112111111111111111111111", "positions_angstrom": [[1.5, 6.109, 8.501], [10.43, 1.902, 11.599], [1.073, 10.145, 11.12], [9.453, 1.032, 5.174], [2.043, 7.749, 11.58], [4.208, 8.184, 6.18], [9.647, 2.476, 5.969], [7.233, 6.379, 14.357], [0.745, 8.578, 11.209], [3.832, 9.386, 10.501], [7.343, 4.132, 9.479], [3.072, 6.487, 8.368], [7.533, 4.379, 7.871], [8.843, 5.612, 11.903], [8.498, 3.562, 5.556], [2.8, 2.696, 7.494], [1.837, 1.51, 9.567], [0.654, 4.541, 11.209], [4.435, 7.517, 12.343], [9.347, 2.106, 7.532], [7.524, 4.675, 6.284], [9.671, 4.86, 10.729], [7.769, 8.031, 7.613], [2.549, 3.183, 12.336], [6.704, 9.218, 7.643], [0.146, 6.891, 8.811], [6.828, 5.468, 10.249], [3.265, 4.152, 5.409], [8.193, 6.123, 5.9], [9.105, 8.671, 5.373], [1.234, 4.049, 12.661], [4.389, 4.206, 14.037], [9.534, 0.527, 9.641], [6.256, 2.026, 11.324], [9.963, 10.041, 5.686], [0.976, 9.902, 5.166], [5.645, 8.907, 6.458], [2.952, 1.328, 8.358], [6.039, 0.454, 10.784], [-0.009, 3.419, 13.564], [7.397, 6.355, 11.516], [3.591, 7.843, 11.067], [0.562, 1.016, 10.466], [3.858, 2.9, 13.289], [9.641, 5.876, 9.482], [2.338, 2.895, 5.937], [5.007, 2.377, 12.232], [3.695, 6.78, 9.834], [6.559, 6.148, 12.888], [3.351, 7.867, 7.533], [0.69, 3.065, 5.805], [9.98, 10.101, 7.308], [4.397, 5.188, 6.047], [4.992, 10.197, 9.762], [5.934, 9.12, 9.041], [7.505, 7.897, 11.136], [5.934, 4.643, 5.844], [2.359, 10.478, 5.782], [3.961, 5.355, 7.616], [3.424, 9.337, 5.36], [2.252, 0.192, 7.414], [2.692, 1.472, 5.187], [4.458, 0.77, 8.622], [8.807, 7.499, 6.506], [10.143, 7.243, 7.369], [4.354, 6.725, 5.432], [0.252, 8.216, 9.705], [8.775, 3.658, 10.112], [6.359, 2.906, 9.95], [9.003, 0.622, 8.089], [7.481, 0.161, 7.66], [1.66, 5.328, 13.574], [3.401, 5.207, 23.396], [4.551, 3.456, 23.821], [7.166, 8.699, 19.501], [2.45, 1.39, 15.977], [9.993, 8.937, 14.34], [0.53, 8.632, 19.591], [9.801, 3.465, 23.825], [3.999, 5.716, 18.583], [6.204, 4.981, 17.654], [9.119, 8.002, 19.415], [2.109, 3.463, 23.771], [3.39, 2.937, 16.82], [4.872, 5.207, 22.007], [0.811, 3.464, 20.132], [1.027, 7.827, 14.974], [4.871, 8.708, 22.004], [9.798, 10.464, 23.82], [2.047, 8.717, 16.561], [7.356, 10.463, 23.77], [7.398, 8.712, 21.813], [4.872, 1.71, 22.002], [7.236, 7.376, 17.846], [2.106, 10.46, 23.767], [9.321, 0.074, 13.263], [1.321, 5.072, 17.998], [2.15, 1.715, 21.812], [8.046, 10.161, 18.439], [2.149, 8.714, 21.808], [6.127, 3.614, 20.067], [4.548, 10.459, 23.817], [4.546, 6.957, 23.819], [3.362, 1.709, 14.268], [-0.202, 3.811, 18.229], [0.737, 10.465, 22.294], [1.966, 1.751, 19.64], [7.4, 5.211, 21.815], [9.797, 6.961, 23.821], [8.764, 2.352, 18.123], [7.354, 6.966, 23.77], [0.846, -0.009, 15.428], [5.99, 3.459, 22.295], [5.223, 6.885, 17.285], [0.74, 3.466, 22.296], [9.751, 6.611, 16.809], [7.902, 4.982, 14.797], [7.401, 1.714, 21.814], [8.904, 4.897, 19.123], [7.358, 3.463, 23.772], [2.3, 5.23, 19.615], [3.399, 8.708, 23.393], [8.649, 8.712, 23.398], [7.11, 5.287, 19.577], [5.986, 6.959, 22.296], [8.652, 5.211, 23.399], [2.105, 6.964, 23.763], [3.404, 1.709, 23.396], [1.07, 6.823, 20.241], [4.631, 3.604, 18.146], [5.988, 10.46, 22.295], [-0.379, 8.714, 22.008], [3.294, 3.349, 19.634], [3.256, 10.258, 16.564], [8.552, 7.355, 14.231], [5.172, 8.593, 18.41], [8.653, 1.714, 23.399], [3.967, 9.273, 19.781], [-0.378, 1.718, 22.008], [2.15, 5.209, 21.81], [0.735, 6.963, 22.292], [8.809, 9.237, 15.925], [1.059, 1.824, 17.792], [-0.38, 5.213, 22.006], [3.526, 7.334, 16.21], [9.857, 3.892, 16.328], [6.197, 6.966, 20.239], [10.072, 8.384, 12.271], [0.23, 9.054, 17.658], [6.002, 2.27, 17.628], [7.644, 1.855, 12.149], [3.524, 0.566, 19.411], [5.934, 10.213, 20.234], [8.622, 1.858, 14.959], [9.229, 1.93, 13.26], [7.122, 1.556, 19.386], [3.755, 6.313, 14.062], [9.626, 0.628, 16.924], [7.596, 3.393, 16.305], [8.275, 9.857, 11.41], [10.2, 5.537, 14.875], [8.973, 7.999, 17.354], [0.788, 10.546, 20.186], [5.964, 6.762, 15.32], [2.451, 8.49, 18.698]]}, "notes_on_the_results": {"known_limit": "Where our DFT code holds a lanthanide's 4f shell in the core, it uses pslibrary's PAW files with an added f projector. That projector was set by agreement with VASP, so a repeat in VASP isn't wholly independent. "}, "run_times": ["melt and quench of 2 cells with the learned potential PET-MAD, 64 runs (165 atoms): 2,816 to 5,030 s each on 4 vCPUs (AMD EPYC, Intel Xeon).", "r²SCAN relaxation in our DFT code, 128 runs (165 atoms): 167 to 1,316 s each on 16 vCPUs (AMD EPYC, Intel Xeon).", "HSE06 single point in our DFT code, 4 runs (165 atoms): 504 to 948 s each on 16 vCPUs (AMD EPYC, Intel Xeon)."]}